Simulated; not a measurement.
{"formula": "La(CN2)F", "space_group": "P2_1/m", "property": "phonon spectrum", "method": {"name": "harmonic phonons by finite displacements in r²SCAN", "program": "The DFT code for the forces and phonopy 4.13 for the interpolation, with our own scripts for the force constants and sums", "known_error": "In our tests of r²SCAN on insulators without moments, the highest optical frequency at Γ, without any longitudinal shift, was typically 1.3% from the measured one (91 crystals) and the entropy at 298 K 1.2% (62), with nine in ten within about 6 and 4%, but one soft polar mode was 30% too low."}, "notes": ["The force constants are from frozen waves at 10 distinct wavevectors, on a superlattice that is at least 13 Å across.", "The LO–TO splitting is from Born charges and ε∞ found by perturbation theory with r²SCAN.", "The optical frequencies at Γ are without the shift of the longitudinal modes.", "The sums over the modes are given whether or not the crystal survives to each temperature, and leave out anharmonicity and thermal expansion.", "An instability between the calculated wavevectors could be missed, as could a weak one to a uniform strain.", "The Debye temperature is that of a Debye spectrum with the same mean frequency, and can lie far from the usual one, which rests on the sound waves.", "The dispersion's lines are in the reciprocal axes of the conventional cell, and run from Γ up to the wave that doubles the primitive cell. A point with * is interpolated, which is least sure for the lowest branches, and can make a real mode imaginary. At ζ = 0 the longitudinal modes have their shift for that direction.", "Wavevectors q are in the reciprocal axes of the conventional cell.", "The remaining notes are on the crystal's structure and ground state.", "The gap in r²SCAN is typically 20 to 30% too narrow, by our tests."], "structure": {"cell": {"a": 5.4, "b": 3.984, "c": 6.476, "beta": 104.59}, "sites": [["La", "2e", 0.1846, 0.25, 0.2976], ["C", "2e", 0.3377, 0.25, 0.8173], ["N", "2e", 0.1526, 0.25, 0.8951], ["N", "2e", 0.5126, 0.25, 0.7278], ["F", "2e", 0.84, 0.25, 0.4739]], "relaxed_in": "r²SCAN", "starting_structure": "a calculated one from the Alexandria database"}, "values": {"has_imaginary_modes": false, "highest_frequency_cm-1": 2183, "optical_frequencies_at_gamma_cm-1": [103, 109, 154, 163, 168, 178, 206, 218, 220, 233, 244, 263, 267, 279, 297, 327, 336, 354, 414, 665, 673, 676, 691, 1315, 1320, 2027, 2038], "highest_longitudinal_frequency_at_gamma_cm-1": 2183, "frequencies_at_zone_boundary_cm-1": {"q = (0, 0, 1/2)": [55, 66, 89, 91, 122, 131, 157, 184, 186, 199, 220, 225, 238, 259, 270, 279, 289, 303, 338, 353, 387, 396, 665, 673, 687, 692, 1315, 1321, 2030, 2079], "q = (1/2, 1/2, 0)": [64, 64, 113, 113, 145, 145, 159, 159, 178, 178, 214, 214, 237, 237, 291, 291, 297, 297, 335, 335, 408, 408, 671, 671, 687, 687, 1316, 1316, 2036, 2036], "q = (1/2, 0, 1/2)": [66, 66, 84, 94, 133, 138, 163, 173, 183, 198, 228, 235, 241, 253, 260, 299, 301, 323, 324, 351, 355, 360, 665, 673, 676, 695, 1317, 1319, 2027, 2173], "q = (1/2, 0, 0)": [71, 85, 89, 97, 111, 156, 164, 176, 195, 199, 208, 220, 228, 266, 278, 281, 298, 312, 314, 355, 361, 392, 665, 673, 680, 690, 1317, 1317, 2063, 2138], "q = (1/2, 1/2, 1/2)": [74, 74, 125, 125, 128, 128, 181, 181, 190, 190, 214, 214, 241, 241, 282, 282, 300, 300, 318, 318, 404, 404, 672, 672, 687, 687, 1317, 1317, 2043, 2043], "q = (0, 1/2, 0)": [93, 93, 113, 113, 145, 145, 171, 171, 192, 192, 208, 208, 245, 245, 273, 273, 310, 310, 343, 343, 385, 385, 674, 674, 688, 688, 1317, 1317, 2029, 2029], "q = (0, 1/2, 1/2)": [97, 97, 116, 116, 138, 138, 145, 145, 198, 198, 208, 208, 264, 264, 285, 285, 321, 321, 330, 330, 370, 370, 672, 672, 690, 690, 1317, 1317, 2037, 2037]}, "dispersion_cm-1": {"(ζ, 0, 0)": {"ζ = 0": [0, 0, 0, 103, 109, 154, 163, 178, 186, 206, 218, 233, 244, 260, 267, 277, 297, 327, 336, 338, 354, 418, 665, 673, 679, 691, 1315, 1320, 2027, 2140], "ζ = 1/4*": [47, 49, 77, 102, 113, 140, 169, 173, 194, 204, 217, 217, 232, 272, 273, 293, 295, 306, 320, 353, 355, 407, 665, 673, 680, 691, 1315, 1320, 2045, 2139], "ζ = 1/2": [71, 85, 89, 97, 111, 156, 164, 176, 195, 199, 208, 220, 228, 266, 278, 281, 298, 312, 314, 355, 361, 392, 665, 673, 680, 690, 1317, 1317, 2063, 2138]}, "(0, ζ, 0)": {"ζ = 0": [0, 0, 0, 103, 109, 154, 168, 178, 201, 206, 218, 220, 244, 263, 267, 279, 296, 327, 336, 354, 362, 414, 673, 676, 680, 691, 1315, 1320, 2027, 2038], "ζ = 1/4*": [53, 70, 93, 120, 142, 143, 156, 169, 182, 205, 228, 229, 232, 237, 270, 278, 310, 320, 342, 343, 363, 408, 671, 680, 682, 691, 1315, 1320, 2029, 2032], "ζ = 1/2": [93, 93, 113, 113, 145, 145, 171, 171, 192, 192, 208, 208, 245, 245, 273, 273, 310, 310, 343, 343, 385, 385, 674, 674, 688, 688, 1317, 1317, 2029, 2029]}, "(0, 0, ζ)": {"ζ = 0": [0, 0, 0, 103, 109, 154, 163, 178, 196, 206, 218, 233, 244, 245, 267, 267, 297, 327, 336, 354, 371, 414, 665, 673, 687, 691, 1315, 1320, 2027, 2078], "ζ = 1/4*": [35, 41, 68, 98, 107, 152, 160, 173, 202, 205, 210, 236, 238, 244, 272, 273, 294, 316, 337, 353, 377, 407, 665, 673, 687, 692, 1315, 1321, 2029, 2079], "ζ = 1/2": [55, 66, 89, 91, 122, 131, 157, 184, 186, 199, 220, 225, 238, 259, 270, 279, 289, 303, 338, 353, 387, 396, 665, 673, 687, 692, 1315, 1321, 2030, 2079]}}, "density_of_states": {"bin_width_cm-1": 200, "percent_of_modes": [33, 39, 1, 13, 0, 0, 7, 0, 0, 0, 7]}, "mean_frequency_cm-1": 478, "mean_frequency_by_element_cm-1": {"La": 130, "C": 866, "N": 558, "F": 278}, "debye_temperature_of_the_mean_frequency_K": 917, "widest_gap_cm-1": 689, "branch_groups": [{"branches": 22, "range_cm-1": [0, 418], "kinetic_energy_percent": {"N": 37, "F": 27, "La": 27}}, {"branches": 4, "range_cm-1": [665, 695], "kinetic_energy_percent": {"C": 67, "N": 33}}, {"branches": 2, "range_cm-1": [1314, 1325], "kinetic_energy_percent": {"N": 100}}, {"branches": 2, "range_cm-1": [2014, 2183], "kinetic_energy_percent": {"C": 71, "N": 29}}], "zero_point_energy_meV_per_atom": 88.9, "vibrational_free_energy_meV_per_atom": {"50 K": 89, "100 K": 87, "200 K": 77, "298 K": 59, "600 K": -30, "1000 K": -199}, "vibrational_entropy_J_per_K_mol_atoms": {"50 K": 1.5, "100 K": 5.6, "200 K": 14.1, "298 K": 20.7, "600 K": 34.6, "1000 K": 46.1}, "isochoric_heat_capacity_J_per_K_mol_atoms": {"50 K": 3.3, "100 K": 9.0, "200 K": 15.2, "298 K": 18.0, "600 K": 21.5, "1000 K": 23.3}, "isochoric_specific_heat_at_298_K_J_per_g_K": 0.455, "mean_on_site_force_constant_N_per_m": {"La": 174, "C": 871, "N": 484, "F": 95}, "rms_displacement_along_one_axis_at_298_K_Å": {"La": 0.078, "C": 0.089, "N": 0.105, "F": 0.102}, "rms_displacement_along_one_axis_at_0_K_Å": {"La": 0.034, "C": 0.058, "N": 0.065, "F": 0.062}, "rms_displacement_by_axis_at_298_K_Å": {"La": {"a": 0.082, "b": 0.072, "c": 0.075}, "C": {"a": 0.081, "b": 0.096, "c": 0.087}, "N": {"a": 0.088, "b": 0.113, "c": 0.103}, "F": {"a": 0.11, "b": 0.092, "c": 0.097}}}, "ground_state": {"method": "r²SCAN", "program": "dft", "energy_above_hull_meV_per_atom": 0, "magnetic_order": "none"}, "notes_on_the_results": {"notes": ["The zone's boundary is listed only where a wave doubles the cell. The softest mode there has 82% of its kinetic energy on La, and moves the atoms mostly along b."]}, "run_times": {"this_property": ["r²SCAN single point, 21 runs (10 atoms, 128 k-points): 11 to 19 s each on 4 vCPUs (AMD EPYC), summing to 5.9 min.", "r²SCAN single point, 92 runs: from 9 s (20 atoms, 4×4×4 k-mesh) to 26 s (40 atoms, 32 k-points) on 16 vCPUs, summing to 22 min.", "r²SCAN DFPT permittivity and Born charges with their ground state (10 atoms, 72 k-points, further k-points of its own for the field's response): 11 s on 16 vCPUs (AMD EPYC).", "phonopy, phonon spectrum and thermal properties from given force constants (10 atoms): 3 s on 4 vCPUs (Intel Xeon).", "phonopy, phonon density of states from given force constants (10 atoms): 2 s on 4 vCPUs (Intel Xeon).", "phonopy, phonon dispersion from given force constants (10 atoms): 2 s on 4 vCPUs (Intel Xeon).", "Together these used 6.3 vCPU-hours."]}}